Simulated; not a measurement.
{"formula": "V3S4", "space_group": "C2/m", "property": "surface energy and work function", "of": {"face": "(1 1 0)", "termination": "S, with V at 0.36 Å, S at 0.79 Å, V at 1.19 Å, S at 1.58 Å and V at 2.01 Å beneath it as cut"}, "method": {"name": "r²SCAN on a slab", "program": "dft", "known_error": "In our r²SCAN tests on four faces of Fe and Ni, work functions were 0.25 to 1.0 eV too low, and Fe's mean surface energy matched measurement; other magnets' are untested."}, "notes": ["The slab was started in the crystal's magnetic order, and no other was tried at the face.", "The surface stress is rough: in our test on one face of a metal, it went from 0.8 to 1.9 N/m with the mesh and the thickness.", "The moments are sizes, for each element's outermost atoms, however deep those lie. Each is within a sphere whose radius is about 0.4 of its atom's shortest bond, so a change in that bond at the face changes the value by that alone.", "The cut breaks 16.9 V–S (2.40 to 2.51 Å) and 2.8 V–V (3.17 Å) bonds per nm², for the two new faces together.", "The slab is bare and stoichiometric. A learned potential (PET-OMat) chose its cut and starting positions, from which r²SCAN relaxed it. A reconstruction may have been missed, and no other thickness was tried.", "The remaining notes are on the crystal's structure and ground state.", "r²SCAN can give a metal moments that are too large, or that the real one lacks, and can choose the wrong order.", "r²SCAN's large moments on V made several metals' volumes over 5% too large in our tests."], "caution": "The crystal's structure or ground state is in some doubt; see the notes after the results.", "values": {"surface_energy_J_per_m2": 0.95, "work_function_eV": 5.11, "tensile_surface_stress_averaged_over_directions_N_per_m": 0.3, "outer_atoms_move_out_from_slab_middle_A": {"S": 0.06}, "moment_within_spheres_of_topmost_atoms_μB": {"V": 1.6}, "their_moment_within_spheres_in_the_crystal_μB": {"V": 1.7}}, "structure": {"cell": {"a": 12.697, "b": 3.401, "c": 6.013, "beta": 116.42}, "sites": [["V", "2a", 0, 0, 0], ["V", "4i", 0.2596, 0, 0.2921], ["S", "4i", 0.1165, 0, 0.4458], ["S", "4i", 0.3645, 0, 0.0232]], "relaxed_in": "r²SCAN", "starting_structure": "a measured one from the Crystallography Open Database", "slab": {"atoms": 28, "thickness_A": 13.1, "surface_cell": {"a": 6.01, "b": 6.57, "gamma": 115.7}}}, "ground_state": {"method": "r²SCAN", "program": "dft", "energy_above_hull_meV_per_atom": 0, "magnetic_order": "antiferromagnetic"}, "notes_on_the_results": {"notes": ["The remaining notes are on the crystal's structure and ground state.", "Its volume ends 6% larger than in the measured structure from which it began, which is beyond the usual error.", "In its magnetic order, a distortion strains the crystal by up to 1.0% and shifts atoms by up to 0.02 Å, which is averaged out in the structure that is given.", "The ground state's bands, in r²SCAN, touch or overlap only slightly, and that functional can close a real gap."]}, "run_times": {"this_property": ["The learned potential PET-OMat, first guess at the structure, which DFT may not use (14 atoms): 6 s on 4 vCPUs (AMD EPYC).", "The learned potential PET-OMat, screening and relaxations of candidate slabs, 4 runs: from 43 s (at most 96 atoms, 1 face) to 4.5 min (at most 96 atoms, 13 faces) on 16 vCPUs, summing to 7.6 min.", "r²SCAN relaxation in a fixed cell, 4 runs (spin-polarised, cell with vacuum): from 6.3 min (28 atoms, 36 k-points, 4 steps) to 18 min (28 atoms, 36 k-points, 8 steps) on 16 vCPUs, summing to 45 min.", "r²SCAN single point, 8 runs (spin-polarised): from 83 s (14 atoms, 810 k-points) to 7.1 min (28 atoms, 81 k-points, cell with vacuum) on 16 vCPUs, summing to 31 min.", "r²SCAN single point with band energies, 2 runs (spin-polarised, cell with vacuum): 6.5 min (28 atoms, 72 k-points, bands at 20 k-points) and 13 min (56 atoms, 40 k-points, bands at 17 k-points) on 16 vCPUs.", "Together these used 27 vCPU-hours.", "These runs were for 4 cuts of its faces together."]}}